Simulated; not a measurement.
{"title": "H* + H* → H₂(g), at two neighbouring top atoms (C–H and C–H) on H-covered diamond(111)", "sort": "recombinative desorption", "process": "epitaxy on diamond from the vapour, or its doping, pretreatment or contamination", "equation": "H* + H* → H₂(g)", "surface": "H-covered diamond(111): unreconstructed. Each dangling bond bears H. The site is two neighbouring top atoms (C and C), which each bear H. In the equation, * marks a group on the surface.", "series": [{"series": "recombinative desorption, as the crystal changes (reaction: H* + H* → H₂(g); face: (111); cover of the other sites: H; site: two neighbouring top atoms)", "what_changes": "the crystal", "here": "diamond, at two neighbouring top atoms (C–H and C–H)"}, {"series": "recombinative desorption, as the face changes (reaction: H* + H* → H₂(g); crystal: diamond; cover of the other sites: H)", "what_changes": "the face", "here": "(111), at two neighbouring top atoms (C–H and C–H)"}, {"series": "recombinative desorption, as the reaction changes (crystal: diamond; face: (111); cover of the other sites: H; site: two neighbouring top atoms)", "what_changes": "the reaction", "here": "H* + H* → H₂(g), at two neighbouring top atoms (C–H and C–H)"}], "method": {"slab": "The slab has 6 atomic layers, and was built at the bulk's r²SCAN+rVV10 lattice constants. Its lowest two layers are held, as is the underside's ending of H. The top's reconstruction and cover were chosen, and weren't tested against others. For this record DFT relaxed all but the 48 held atoms of the slab's 128 (C₉₆H₃₂), in a periodic cell of 10.06 by 10.06 Å at 120° (0.88 nm²) that is 20 Å high. Any DFT that went into making the slab beforehand, as for its lattice constants, was done in our DFT code, another plane-wave PAW code.", "dft": "Plane-wave PAW DFT in VASP 6.6.1, with a cutoff of 500 eV, a 2×2 mesh of k-points shifted from Γ by 0.5 and 0.5 of a step, Gaussian smearing of 0.02 eV and a dipole correction. Each gas is one molecule in a box, at the same cutoff. The PAW datasets are VASP's C_GW_new and H_GW, whose projectors are applied in real space on slabs. Structures were converged on r²SCAN+rVV10's own forces, to 0.03 eV/Å unless a doubt says otherwise, by our optimiser, in which a learned potential only chooses the next point. Each energy is then a single point from a fresh start, with its total moment held at a whole number. Where a closed shell on a slab had orbitals that polarise easily, or a narrow gap, a start with opposed moments was tried too, and a triplet if that won, if the gap was narrow or, in r²SCAN+rVV10, if one atom had filled and empty levels close together. A molecule with a small gap was tried at other total moments. Other methods began from r²SCAN+rVV10's moments, and on a slab kept an open shell's total. The lowest state is given, and that search can miss a lower one. The values in HSE06-D3(BJ), rev-vdW-DF2 and RPBE are such single points on r²SCAN+rVV10's structures, and not those methods' own minima or saddles. RPBE has no dispersion term, so can put a state that dispersion binds, as it does a large adsorbed molecule, far too high. Short launches in RPBE start each run, seed its spins, and print the charges of r²SCAN+rVV10's orbitals, which they then hold still. Their energies and forces, of which VASP can warn, aren't used.", "search": "Paths were searched with the potential PET-MAD (PET-MAD-S 1.6, learned from r²SCAN without spin), with D3(BJ) added. From 1 choice of reacting atoms it relaxed 95 poses with the bonds half made, tried to climb from 1 of them to saddles, and drove the bonds from 10 other starts, and found 10 paths, repeats included. 2 of the lowest paths were then tried in DFT. The record gives one that runs downhill from the gas if there is one, and otherwise the lowest, preferring those without side reactions. Each saddle has a negative curvature in DFT, and was followed down on both sides. A lower path, or another reaction altogether, may exist.", "zero_point_terms": "They are harmonic, from the vibrations of 9 atoms at and around the reacting bonds, with all the others held. Each is for r²SCAN+rVV10's own states, and needn't suit a method whose value is between others. DFT's are from central differences of 0.03 Å, which soften the turning of an X–H, so that a free H₂'s or HF's reads up to about 200i cm⁻¹. "}, "known_errors": ["This sort of step missed our check against measurements. Against 6 measured barriers to the desorption of H₂ from Si, Ge and diamond, and of HCl and HBr from Ge, with zero-point terms added and the lowest of our mechanisms for each, r²SCAN+rVV10 was off by 0.33 eV on average (15% of their mean size), and too high in 4. On the same structures the error was 0.34 eV (15%) in HSE06-D3(BJ), 0.43 eV (19%) in rev-vdW-DF2, 0.49 eV (21%) in RPBE. Of 8 differences over 0.3 eV between those cases, r²SCAN+rVV10 had the right sign in 8, and was off by 0.63 eV (39%) on average. Most of the references rest on desorption peaks with an assumed prefactor, and are uncertain by about 15%. The largest misses, on diamond, are each for one mechanism. These checks, and any counts of repeated searches, are from calculations in our DFT code, another code. On our DFT code's structures for 81 cases, VASP's barriers and energies differed from that code's by a mean 0.016 eV in r²SCAN+rVV10 (1.4% of their mean size), by 0.009 eV or less in HSE06-D3(BJ) and RPBE (under 1%), and by 0.031 eV in rev-vdW-DF2 (3%). In the 38 quickest of 64 cases that were repeated whole, r²SCAN+rVV10's values differed by a median 0.013 eV (1%). But three of those searches ended with another path or site, and had values up to fourfold, or 1.5 eV, apart.", "In 94 random steps of this kind, a second search with two to four times the tries found a path more than 0.1 eV lower, or one with no barrier, in 6, where barriers averaged 1.0 eV. Six slower ones hadn't ended, and neither search can find a mechanism that wasn't among its routes.", "In our DFT code, a finer k-mesh moved barriers and reaction energies by under 0.01 eV on average (under 1%), and by 0.17 eV at most.", "Energies are electronic ones, extrapolated to no smearing, with no zero-point, thermal or entropy terms and no spin–orbit coupling. They hold for this slab and coverage, and the slab's size wasn't varied for this case."], "doubts": ["Some of these results are doubtful; see the notes after them."], "reacting_bonds": {"site_and_mechanism": "the two groups join and leave", "bonds_to_form": ["H127–H128"], "bonds_to_break": ["C6–H127", "C1–H128"]}, "outcome": "One saddle was found on the path.", "values": [{"quantity": "barrier", "definition": "The energy of the saddle less that of the surface before the step.", "eV": {"r²SCAN+rVV10": 4.2, "HSE06-D3(BJ)": 4.48, "rev-vdW-DF2": 4.04, "RPBE": 4.05}, "agreement": "The slab's 3 methods with dispersion span 0.44 eV, or 10% of r²SCAN+rVV10's value.", "zero_point_term_to_add_eV": {"r²SCAN+rVV10": -0.33}}, {"quantity": "reverse barrier", "definition": "The energy of the saddle less that of the path's end.", "eV": {"r²SCAN+rVV10": 0.15, "HSE06-D3(BJ)": 0.18, "rev-vdW-DF2": -0.15, "RPBE": 0.15}, "agreement": "The slab's 3 methods with dispersion disagree on the sign, and span 0.33 eV, or 220% of r²SCAN+rVV10's value.", "zero_point_term_to_add_eV": {"r²SCAN+rVV10": 0.04}}, {"quantity": "largest rise", "definition": "Each method's own largest rise from one state to a later one, between the reactants and the products, among the states that it calculated. In r²SCAN+rVV10 it's from the surface before the step to the saddle.", "eV": {"r²SCAN+rVV10": 4.2, "HSE06-D3(BJ)": 4.48, "rev-vdW-DF2": 4.25, "RPBE": 4.05}, "agreement": "The slab's 3 methods with dispersion span 0.28 eV, or 7% of r²SCAN+rVV10's value.", "zero_point_term_to_add_eV": {"r²SCAN+rVV10": -0.33}}, {"quantity": "reaction energy", "definition": "The energy of the products apart less that of the surface before the step. It's negative where the step releases energy. The surface after is the lowest of 2 relaxed forms.", "eV": {"r²SCAN+rVV10": 4.12, "HSE06-D3(BJ)": 4.38, "rev-vdW-DF2": 4.25, "RPBE": 3.86}, "agreement": "The slab's 3 methods with dispersion agree on the sign, and span 0.26 eV, or 6% of r²SCAN+rVV10's value. RPBE, without dispersion, has the same sign as r²SCAN+rVV10.", "zero_point_term_to_add_eV": {"r²SCAN+rVV10": -0.41}}, {"quantity": "reaction energy before anything leaves", "definition": "The energy of the path's end less that of the surface before the step.", "eV": {"r²SCAN+rVV10": 4.06, "HSE06-D3(BJ)": 4.31, "rev-vdW-DF2": 4.18, "RPBE": 3.9}, "agreement": "The slab's 3 methods with dispersion agree on the sign, and span 0.25 eV, or 6% of r²SCAN+rVV10's value. RPBE, without dispersion, has the same sign as r²SCAN+rVV10.", "zero_point_term_to_add_eV": {"r²SCAN+rVV10": -0.37}}, {"quantity": "desorption energy of what leaves", "definition": "The energy of the products apart less that of the path's end. It includes the surface's relaxation afterwards, and no barrier to it was searched for.", "eV": {"r²SCAN+rVV10": 0.06, "HSE06-D3(BJ)": 0.08, "rev-vdW-DF2": 0.06, "RPBE": -0.04}, "agreement": "The slab's 3 methods with dispersion agree on the sign, and span 0.02 eV. RPBE, without dispersion, has the opposite sign to r²SCAN+rVV10.", "zero_point_term_to_add_eV": {"r²SCAN+rVV10": -0.04}}], "rate_constants": {"about": "log₁₀ of rates in s⁻¹ over one saddle at one site, by harmonic transition-state theory. Each takes its method's energies, and r²SCAN+rVV10's quantum vibrations of the atoms that the zero-point terms cover, with those under 50 cm⁻¹ raised to that. The spread is that of the methods with dispersion. It isn't the whole error, since tunnelling, other paths, anharmonic motion and the other atoms' entropy are left out. None is given where a barrier is too low for the theory, or from a molecule that the method binds by under 3kT. They haven't been checked against measurements, and aren't rates of growth or etching.", "tables": [{"of": "From the surface before the step over the saddle.", "rates": [{"celsius": 700, "log10_per_second": {"r²SCAN+rVV10": -5.9, "HSE06-D3(BJ)": -7.4, "rev-vdW-DF2": -5.1, "RPBE": -5.2}, "spread_in_decades": 2.3}, {"celsius": 900, "log10_per_second": {"r²SCAN+rVV10": -2.4, "HSE06-D3(BJ)": -3.6, "rev-vdW-DF2": -1.6, "RPBE": -1.7}, "spread_in_decades": 2.0}, {"celsius": 1100, "log10_per_second": {"r²SCAN+rVV10": 0.2, "HSE06-D3(BJ)": -0.8, "rev-vdW-DF2": 0.8, "RPBE": 0.7}, "spread_in_decades": 1.6}]}]}, "notes": ["In rev-vdW-DF2 the atoms' moments differ much from r²SCAN+rVV10's in the saddle.", "HSE06-D3(BJ)'s exact exchange is on VASP's coarser grid (PRECFOCK = Fast). "], "states": {"about": "All of these are r²SCAN+rVV10's, unless a key names another method. An atom's number is its place in the cell, and a bonded neighbour is any atom within about 1.3 times the sum of the covalent radii, which at a saddle can be a mere contact. Energies count from the surface before the step, with any arriving gas far away. An imaginary wavenumber is from DFT's curvature along a direction that the optimiser's model gave, so its size is roughly a lower limit. Stiff vibrations are the harmonic ones above 1300 cm⁻¹, of the atoms around the reacting bonds alone. An atom's moment is that within its Voronoi cell. A slab's gap and edges are those of the whole thin slab at its k-points, surface states and underside included, so they aren't the material's own. Those points omit Γ, so they can overstate even the slab's gap, and serve only to compare states. Where a molecule has no bound empty level, its LUMO is a state of its box. The dipole is the whole cell's, and is positive where its positive end is on top. Bader's charges are from VASP's smooth valence density, in basins that critic2 found, and in tests lay up to 0.23 e from those of our DFT code (about 6% of Si's, and 10% of H's). ", "in_order": [{"state": "the surface before the step", "is": "a minimum", "energy_eV": 0.0, "lengths_Å": {"H127–H128": 2.52, "C6–H127": 1.11, "C1–H128": 1.11}, "stiff_vibrations_per_cm": [1301, 1306, 1323, 1330, 2917, 2923], "bonded_neighbours_Å": {"C1": "H128 1.11, C29 1.53, C17 1.53, C18 1.53", "C6": "H127 1.11, C23 1.53, C22 1.53, C18 1.53", "H127": "C6 1.11", "H128": "C1 1.11"}, "bader_charges_e": {"C1": 0.01, "C6": 0.01, "H127": -0.03, "H128": -0.03}, "gap_eV": {"r²SCAN+rVV10": 3.38, "HSE06-D3(BJ)": 3.76}, "band_edges_from_the_vacuum_eV": {"r²SCAN+rVV10": {"highest_filled": -3.99, "lowest_empty": -0.6}, "HSE06-D3(BJ)": {"highest_filled": -4.42, "lowest_empty": -0.66}}, "dipole_e_Å": -0.06}, {"state": "the path's start", "is": "a minimum", "energy_eV": 0.0, "lengths_Å": {"H127–H128": 2.52, "C6–H127": 1.11, "C1–H128": 1.11}}, {"state": "the saddle", "is": "a saddle", "energy_eV": 4.2, "lengths_Å": {"H127–H128": 0.81, "C6–H127": 1.97, "C1–H128": 1.99}, "angles_deg": {"C6–H127–H128": 116, "C1–H128–H127": 114}, "imaginary_wavenumber_per_cm": 631, "stiff_vibrations_per_cm": [3127], "bonded_neighbours_Å": {"C1": "C18 1.49, C29 1.50, C17 1.50", "C6": "C18 1.49, C23 1.50, C22 1.50", "H127": "H128 0.81", "H128": "H127 0.81"}, "bader_charges_e": {"C1": -0.09, "C6": -0.09, "H127": -0.02, "H128": -0.03}, "moments_muB": {"cell": 0.0, "C1": 0.49, "C6": -0.48}, "gap_eV": {"r²SCAN+rVV10": 2.27, "HSE06-D3(BJ)": 2.97}, "dipole_e_Å": -0.26}, {"state": "the path's end", "is": "a minimum", "energy_eV": 4.06, "lengths_Å": {"H127–H128": 0.75, "C6–H127": 2.78, "C1–H128": 3.69}, "stiff_vibrations_per_cm": [4301], "bonded_neighbours_Å": {"C1": "C17 1.50, C29 1.50, C18 1.50", "C6": "C22 1.50, C18 1.50, C23 1.50", "H127": "H128 0.75", "H128": "H127 0.75"}, "bader_charges_e": {"C1": -0.08, "C6": -0.08, "H127": 0.02, "H128": -0.03}, "moments_muB": {"cell": 2.0, "C1": 0.73, "C6": 0.71}, "gap_eV": {"r²SCAN+rVV10": 2.04, "HSE06-D3(BJ)": 2.74}, "dipole_e_Å": -0.19}, {"state": "the surface after the step", "is": "a minimum", "stiff_vibrations_per_cm": [1303], "bonded_neighbours_Å": {"C1": "C17 1.50, C18 1.50, C29 1.50", "C6": "C22 1.50, C18 1.50, C23 1.50"}, "bader_charges_e": {"C1": -0.08, "C6": -0.08}, "moments_muB": {"cell": 2.0, "C1": 0.74, "C6": 0.74}, "gap_eV": {"r²SCAN+rVV10": 2.1, "HSE06-D3(BJ)": 2.77}, "band_edges_from_the_vacuum_eV": {"r²SCAN+rVV10": {"highest_filled": -4.0, "lowest_empty": -1.9}, "HSE06-D3(BJ)": {"highest_filled": -4.35, "lowest_empty": -1.58}}, "dipole_e_Å": -0.19}, {"state": "the leaving gas", "is": "a molecule of H₂", "lengths_Å": {"H127–H128": 0.74}, "stiff_vibrations_per_cm": [4387], "bonded_neighbours_Å": {"H127": "H128 0.74", "H128": "H127 0.74"}, "bader_charges_e": {"H127": 0.0, "H128": 0.0}, "homo_lumo_gap_eV": {"r²SCAN+rVV10": 10.86, "HSE06-D3(BJ)": 11.46}}]}, "structures": {"about": "Positions in Å of the reacting groups and the atoms that hold them, with the vacuum along +z. The slab is periodic in its plane, so two bonded atoms may be printed a cell apart. The minima and saddles are r²SCAN+rVV10's.", "the path's start": "C1 1.26 0.73 11.68; C6 2.52 2.90 11.68; C17 0.00 1.45 11.20; C18 2.52 1.45 11.20; C22 1.26 3.63 11.20; C23 3.77 3.63 11.20; C29 1.26 -0.73 11.20; H127 2.52 2.91 12.79; H128 1.26 0.73 12.79", "the saddle": "C1 1.26 0.73 11.60; C6 2.52 2.90 11.60; C17 0.01 1.45 11.21; C18 2.51 1.45 11.23; C22 1.26 3.63 11.21; C23 3.77 3.63 11.21; C29 1.26 -0.72 11.21; H127 2.04 2.21 13.38; H128 1.63 1.51 13.39", "the path's end": "C1 1.26 0.72 11.59; C6 2.52 2.91 11.59; C17 0.00 1.45 11.21; C18 2.51 1.45 11.24; C22 1.26 3.63 11.21; C23 3.77 3.63 11.21; C29 1.26 -0.72 11.21; H127 2.15 2.09 14.22; H128 2.15 1.95 14.96"}, "notes_on_the_results": {"doubts": ["The total spin changes between the saddle and the path's end. The crossing between the spin states wasn't calculated, and may lie higher or slow the step.", "The single point of the path's end has a force of 0.14 eV/Å, where the run that made its structure had 0.02."]}, "run_times": ["relaxations with the learned potential PET-MAD and D3(BJ) (128 atoms): 33 s on 8 vCPUs (AMD EPYC).", "search for the step's paths with the learned potential PET-MAD and D3(BJ) (128 atoms): 2,509 s on 16 vCPUs (AMD EPYC).", "r²SCAN+rVV10 relaxation in VASP, with the learned potential PET-MAD choosing the steps (128 atoms): 508 s on 16 vCPUs (AMD EPYC).", "r²SCAN+rVV10 single point in VASP, after a rough start in RPBE, 10 runs (126 to 128 atoms): 292 to 3,022 s each on 32 vCPUs (AMD EPYC, Intel Xeon).", "r²SCAN+rVV10 search for saddles and their ends in VASP, with the learned potential PET-MAD choosing the steps, 2 runs (128 atoms): 9,729 to 12,758 s each on 32 vCPUs (AMD EPYC, Intel Xeon).", "r²SCAN+rVV10 relaxation in VASP, with the learned potential PET-MAD choosing the steps, 3 runs (126 atoms): 847 to 1,062 s each on 32 vCPUs (AMD EPYC, Intel Xeon).", "r²SCAN+rVV10 relaxation of a molecule in VASP, with the learned potential PET-MAD choosing the steps (2 atoms): 121 s on 8 vCPUs (AMD EPYC).", "r²SCAN+rVV10 single point of a molecule in VASP, after a rough start in RPBE (2 atoms): 142 s on 8 vCPUs (AMD EPYC).", "rev-vdW-DF2 single point of a molecule in VASP, after a rough start in RPBE (2 atoms): 39 s on 8 vCPUs (AMD EPYC).", "RPBE single point of a molecule in VASP, after a rough start in RPBE (2 atoms): 32 s on 8 vCPUs (AMD EPYC).", "HSE06-D3(BJ) single point of a molecule in VASP, after a rough start in RPBE (2 atoms): 28 s on 8 vCPUs (AMD EPYC).", "rev-vdW-DF2 single point in VASP, after a rough start in RPBE, 4 runs (126 to 128 atoms): 249 to 971 s each on 16 vCPUs (AMD EPYC, Intel Xeon).", "RPBE single point in VASP, after a rough start in RPBE, 4 runs (126 to 128 atoms): 190 to 1,242 s each on 16 vCPUs (AMD EPYC, Intel Xeon).", "HSE06-D3(BJ) single point in VASP, after a rough start in RPBE, 4 runs (126 to 128 atoms): 724 to 2,035 s each on 32 vCPUs (AMD EPYC, Intel Xeon).", "r²SCAN+rVV10 force constants by finite differences in VASP, 4 runs (126 to 128 atoms): 5,031 to 6,551 s each on 32 vCPUs (AMD EPYC).", "r²SCAN+rVV10 force constants by finite differences in VASP (2 atoms): 252 s on 8 vCPUs (AMD EPYC)."]}